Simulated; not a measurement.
{"formula": "FePd5Pt6", "space_group": "Cmmm", "property": "relaxed structure and formation energy", "method": {"name": "r²SCAN", "program": "dft", "known_error": "On magnetic metals in our tests, it missed measured formation enthalpies by 0.08 eV per atom and volumes by 2% on average. Its competing phases and elements may have used any of our builds. Put on one zero, their energies agreed within 0.13 meV per atom in nine of ten, but about one magnetic run in fifty ended in another state."}, "notes": ["A learned potential took the relaxation's first steps, and DFT finished it. No distortion of lower symmetry was looked for, except any that an order of spins or orbitals brings, so the crystal may be unstable against one.", "The values with spin–orbit coupling rest on a further run, with no atom moved and the spins started along c. All the others leave it out.", "The hull is built from a list of measured and predicted phases of these elements, in the same method. Most of those were relaxed by a learned potential and then loosely by DFT, which in a few left the potential's cell as it was.", "In our tests the cohesive energies of 22 transition metals missed by 0.4 eV per atom on average, and a compound carries its elements' errors in proportion.", "The states at the Fermi level are averaged over about 0.1 eV.", "A label such as Pd1 counts that element's sites, in the structure's order.", "The formation energy is relative to ferromagnetic bcc Fe, fcc Pd (ferromagnetic in r²SCAN, unlike the real metal; the moments lower that metal by about 10 meV per Pd atom) and fcc Pt.", "Our list of phases has no other structure of this formula, so none was compared.", "r²SCAN puts the magnetic metals Cr, Fe and Co too low in energy beside many of their compounds, so one that has been made can seem unstable, most of all where that element is among its competing phases. In our tests, the formation energies of CoSb, Co₂P, Zr₂Co, HfCo₂, FeGe, FeSi and Cr₃Si lay about 0.1 to 0.2 eV per atom above measured ones, but those of Pt's alloys with Cr or Fe (CrPt₃, FePt, FePt₃ and Fe₃Pt) lay about as far below.", "r²SCAN can give a metal moments that are too large, or that the real one lacks, and can choose the wrong order."], "values": {"formation_energy_eV_per_atom": -0.131, "energy_above_hull_meV_per_atom": 4, "cohesive_energy_eV_per_atom": 5.07, "band_gap_eV": 0.0, "states_at_fermi_level_per_eV_per_atom": 0.94, "unenhanced_sommerfeld_coefficient_mJ_per_K2_per_mol_of_atoms": 2.21, "density_g_per_cm3": 16.32, "volume_Å3_per_atom": 14.91, "magnetic_order": "ferromagnetic", "kind_of_order_is_decided_in_this_method": true, "net_moment_μB_per_formula_unit": 7.19, "formation_energy_with_spin_orbit_eV_per_atom": -0.125, "band_gap_with_spin_orbit_eV": 0.0, "states_at_fermi_level_with_spin_orbit_per_eV_per_atom": 1.02, "dimensions_of_bonding": 3, "is_polar": false, "nearest_neighbours_Å": {"Pd–Pt": 2.69, "Fe–Pt": 2.72, "Pd–Pd": 2.74}, "neighbours": {"Fe": "8 Pt (4 at 2.72 and 4 at 2.74 Å) and 4 Pd at 2.73 Å [cuboctahedron]", "Pd1": "4 Pd at 2.74 Å and 8 Pt (4 at 2.78 and 4 at 2.81 Å) [cuboctahedron]", "Pd2": "8 Pt (2 at 2.69, 4 at 2.74 and 2 at 2.79 Å), 2 Fe at 2.73 Å and 2 Pd at 2.81 Å [cuboctahedron]", "Pd3": "4 Pd (2 at 2.74 and 2 at 2.78 Å) and 8 Pt (4 at 2.79, 2 at 2.81 and 2 at 2.82 Å) [cuboctahedron]", "Pt1": "6 Pd (2 at 2.69 and 4 at 2.81 Å), 2 Fe at 2.72 Å and 4 Pt at 2.74 Å [cuboctahedron]", "Pt2": "1 Fe at 2.74 Å, 4 Pt (2 at 2.74 and 2 at 2.78 Å) and 7 Pd at 2.74 to 2.82 Å [cuboctahedron]"}, "shortest_distances_of_other_pairs_Å": {"Fe–Fe": 3.89}, "lowest_mixture_of_other_formulas": [{"formula": "FePd2Pt5", "space_group": "I4/mmm", "share_of_atoms": 0.667, "formation_energy_eV_per_atom": -0.191, "structure_is_from": "Alexandria"}, {"formula": "Pd3Pt", "space_group": "Cmmm", "share_of_atoms": 0.333, "formation_energy_eV_per_atom": -0.026, "structure_is_by_analogy": true}], "energy_above_that_mixture_meV_per_atom": 4}, "structure": {"cell": {"a": 3.887, "b": 11.706, "c": 7.866}, "sites": [["Fe", "2a", 0, 0, 0], ["Pd", "2d", 0, 0, 0.5], ["Pd", "4i", 0, 0.3366, 0], ["Pd", "4j", 0, 0.3347, 0.5], ["Pt", "4l", 0, 0.5, 0.2412], ["Pt", "8n", 0, 0.1651, 0.2461]], "relaxed_in": "r²SCAN", "before_relaxation": {"source": "a guess, made by putting other elements into another crystal's structure, and relaxing or resizing it with learned potentials", "space_group": "Cmmm", "cell": {"a": 3.89, "b": 11.729, "c": 7.85}, "sites": [["Fe", "2a", 0, 0, 0], ["Pd", "2d", 0, 0, 0.5], ["Pd", "4i", 0, 0.3361, 0], ["Pd", "4j", 0, 0.3346, 0.5], ["Pt", "4l", 0, 0.5, 0.2418], ["Pt", "8n", 0, 0.1651, 0.246]]}}, "notes_on_the_results": {"notes": ["The relaxed crystal is itself among the listed phases, one built by analogy with a form of FeNi₅Pt₆."]}, "run_times": {"relaxation_and_ground_state": ["The learned potential PET-OMat, first guess at the structure, which DFT may not use (12 atoms): 11 s on 4 vCPUs (AMD EPYC).", "r²SCAN single point, 2 runs (12 atoms): 17 s (48 k-points, spin-polarised) and 19 s (240 k-points, light settings) on 4 vCPUs (AMD EPYC).", "r²SCAN single point, 13 runs (spin-polarised): from 10 s (12 atoms, 240 k-points, light settings) to 2.4 min (48 atoms, 150 k-points) on 16 vCPUs (AMD EPYC), summing to 8.6 min.", "r²SCAN relaxation, 2 runs (spin-polarised, 4 steps): 23 s (12 atoms, 240 k-points) and 51 s (24 atoms, 120 k-points) on 16 vCPUs (AMD EPYC).", "r²SCAN single point with band energies (12 atoms, 540 k-points, bands at 204 k-points, spin-polarised): 38 s on 16 vCPUs (AMD EPYC).", "r²SCAN single point with density of states (12 atoms, 96 k-points, 768-point k-mesh for the density of states, spin-polarised): 21 s on 16 vCPUs (AMD EPYC).", "r²SCAN+SOC single point with density of states (12 atoms, 96 k-points, 768-point k-mesh for the density of states): 58 s on 16 vCPUs (AMD EPYC).", "Together these used 3.2 vCPU-hours."]}}